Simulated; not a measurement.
{"formula": "ScRu3C", "space_group": "Pm-3m", "property": "Raman spectrum", "method": {"name": "harmonic modes at Γ, from force constants by perturbation theory in r²SCAN", "program": "The DFT code, with our own scripts for the modes and their symmetries", "known_error": "In our tests on 8 metals, half of 23 measured Raman lines were met within 2.1%, but three were 13 to 15% off."}, "notes": ["The k-points can move a metal's low modes far: in our tests a denser mesh raised one by half in one metal, and made a large imaginary one real in another."], "structure": {"cell": {"a": 4.056}, "sites": [["Sc", "1a", 0, 0, 0], ["Ru", "3c", 0, 0.5, 0.5], ["C", "1b", 0.5, 0.5, 0.5]], "relaxed_in": "r²SCAN", "starting_structure": "a calculated one from the Materials Project"}, "values": {"lines_allowed_by_symmetry": 0, "strongest_line_cm-1": null, "strongest_line_percent_of_area": null, "strongest_line_efficiency_1e-9_per_cm_per_sr": 0, "total_efficiency_1e-9_per_cm_per_sr": 0, "lines": [], "optical_modes_by_where_symmetry_allows_them": {"infrared": "3T1u", "neither Raman nor infrared": "T2u"}}, "ground_state": {"method": "r²SCAN", "program": "dft", "energy_above_hull_meV_per_atom": 0, "magnetic_order": "none"}, "notes_on_the_results": {"notes": ["There is no first-order Raman line. Weaker scattering by pairs of phonons isn't calculated.", "A separate calculation of its harmonic spectrum, by frozen waves, found no imaginary mode at its own wavevectors."]}, "run_times": {"this_property": ["r²SCAN DFPT Γ-point phonons with their ground state (5 atoms, 1,372 k-points): 1.8 min on 16 vCPUs (Intel Xeon)."]}}